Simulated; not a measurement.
{"material": "amorphous As₁₇Se₅₃Te₃₀", "family": "selector and phase-change alloys", "design": {"base": "Se", "second": "Te", "second_percent": 30, "third": "As", "third_percent": 17, "fourth": null, "fourth_percent": 0}, "nominal_atomic_percent": {"As": 17.0, "Se": 53.0, "Te": 30.0}, "method": "One cell of this glass. A learned potential (a NEP) made a melt of about 100 atoms at 1400 K. The DFT code then cooled it on r²SCAN+rVV10's own forces, from 1200 to 300 K at 14 K/ps under 0.3 GPa, at Γ, with large-core PAW datasets, a cutoff of 300 eV, a smearing of 0.15 eV, steps of 10 fs and a loose convergence of the electrons. It then relaxed the atoms and the volume at 0 K, with its usual datasets. One cell's values scatter about the glass's. The load was chosen to bring six trial glasses near their measured densities when a learned potential cooled them. So fast a quench leaves more disorder than a real glass has, and the composition may really crystallise or unmix. The DFT code calculated the cells in r²SCAN+rVV10 at Γ, without spin. A cell counts as relaxed if no force is over 0.15 eV/Å. A learned potential proposes how the ions follow a strain or a field, and directions in which it slides are pinned. That can leave one cell's modulus a fifth too high. The moduli are Voigt's averages, an upper bound. Neighbours are counted within 0.4 Å of the sum of their covalent radii but not across four-membered rings, and their means are over the atoms. The mean bond length averages each kind of bond's median. The formation energy is from the elements' crystals, in the same build and at the same cutoff but on their own k-meshes, with no correction. The electrons' responses are plain r²SCAN's. ε∞ and the Born charges are by perturbation theory, on a shifted 2×2×2 mesh. The spectrum is the DFT code's, of independent electrons on a 2×2×2 mesh, with the empty bands raised by HSE06's shift. Tauc's line is fitted where α is 100,000 to 400,000 per cm. The index is at 1550 nm, from that spectrum alone. The index leaves out the defects' absorption, below the Tauc gap or under 0.25 eV in r²SCAN. From that cut up to the foot of the range of Tauc's fit, or to 0.2 eV above the cut if that is higher, ε₂ is capped by a curve of Tauc's form, (1 − cut/E)², which is scaled to meet the spectrum there, so that ε₂ falls to zero with no step. That shape is a choice. The cut, and the share of ε₂ that the cap keeps, are the whole glass's. A nearly gapless cell's index can be a fifth from the others'.", "check_against_measurements": "None of these values has been checked against measurements.", "atoms_in_the_cell": {"As": 18, "Se": 55, "Te": 31}, "density_g_per_cm3": 4.893, "youngs_modulus_gpa": null, "mean_coordination": 2.173, "mean_bond_length_angstrom": 2.512, "formation_energy_ev_per_atom": 0.035, "static_dielectric_constant": 14.481, "refractive_index": 3.213, "tauc_gap_ev": null, "bulk_modulus_gpa": null, "shear_modulus_gpa": null, "electronic_dielectric_constant": 10.325, "hse06_gap_between_levels_at_gamma_ev": 1.402, "failures": [], "structure_relaxed_by_dft": {"cubic_cell_side_angstrom": 14.849, "positions_angstrom": {"As": [[6.549, 13.414, 2.491], [3.176, 14.735, 8.322], [10.071, 1.438, 11.2], [8.997, 10.598, 6.906], [13.236, 11.89, 1.207], [11.711, 14.687, 7.675], [13.717, 2.143, 10.703], [10.47, 12.711, 3.337], [8.199, 13.987, 6.298], [12.62, 11.501, 8.415], [12.714, 5.612, 3.574], [6.181, 12.129, 14.018], [14.68, 3.594, 1.325], [4.708, 9.34, 12.566], [5.364, 5.03, 3.92], [9.784, 9.251, 1.466], [14.571, 13.985, 5.394], [2.065, 6.426, 1.318]], "Se": [[0.765, 0.584, 10.8], [2.982, 7.635, 12.45], [10.94, 12.815, 0.99], [11.29, 5.091, 10.659], [9.29, 10.408, 14.195], [4.677, 5.101, 10.865], [0.032, 14.358, 2.984], [3.94, 13.048, 14.177], [6.42, 1.906, 12.441], [4.453, 6.567, 0.982], [10.511, 7.077, 0.739], [5.953, 3.117, 0.453], [12.792, 14.235, 13.165], [6.478, 7.797, 13.283], [1.929, 4.263, 0.32], [13.049, 10.98, 3.414], [13.01, 9.719, 0.127], [1.715, 9.243, 8.593], [12.251, 3.312, 4.098], [1.249, 12.176, 5.948], [7.228, 12.21, 7.589], [13.697, 2.791, 14.134], [3.567, 3.367, 3.984], [2.178, 13.357, 2.583], [11.535, 9.622, 9.466], [10.09, 6.972, 7.229], [9.405, 0.699, 7.743], [12.702, 10.518, 12.768], [4.087, 13.94, 6.26], [12.092, 13.52, 9.75], [8.248, 11.866, 3.501], [3.598, 13.862, 11.936], [4.34, 1.464, 0.932], [6.549, 12.936, 11.72], [11.089, 11.916, 6.596], [10.223, 3.69, 5.26], [4.846, 11.876, 1.945], [0.019, 8.783, 10.248], [6.593, 8.533, 6.341], [5.243, 9.265, 10.243], [7.435, 13.882, 0.315], [1.959, 1.892, 7.686], [1.577, 11.323, 1.499], [4.433, 3.95, 7.337], [0.201, 5.661, 4.272], [9.261, 10.16, 9.264], [13.453, 5.666, 1.284], [10.997, 4.766, 7.214], [7.934, 3.668, 9.233], [0.127, 4.79, 6.4], [0.274, 4.033, 10.082], [4.74, 1.464, 3.249], [10.548, 0.225, 3.963], [9.707, 14.727, 12.974], [4.964, 4.927, 14.202]], "Te": [[9.919, 3.055, 0.88], [6.668, 4.422, 6.149], [0.684, 9.834, 3.364], [11.069, 8.304, 5.344], [12.926, 2.107, 8.203], [3.373, 10.906, 9.541], [9.081, 12.827, 11.356], [14.149, 6.76, 7.993], [12.641, 6.744, 11.957], [7.206, 5.303, 11.002], [0.492, 14.113, 13.031], [1.319, 8.21, 14.259], [12.394, 0.859, 0.399], [8.665, 1.507, 2.811], [3.955, 6.065, 8.636], [7.858, 7.274, 4.268], [8.716, 8.656, 12.49], [7.252, 8.671, 2.008], [5.331, 10.433, 5.352], [8.527, 5.57, 1.456], [3.542, 6.583, 5.065], [3.788, 8.845, 3.532], [1.179, 1.312, 5.306], [0.23, 5.353, 12.241], [6.063, 0.75, 6.377], [10.113, 3.644, 12.564], [3.963, 1.585, 11.862], [1.035, 13.15, 8.33], [0.113, 11.063, 11.697], [7.506, 1.245, 10.205], [13.71, 8.81, 6.298]]}}, "notes_on_the_results": {"why_null": "Values of tauc_gap_ev that aren't known to be sound are left out. Values of youngs_modulus_gpa, bulk_modulus_gpa and shear_modulus_gpa that aren't known to be sound are left out."}, "run_times": ["melt and quench on a learned NEP in LAMMPS, and an anneal on PET-MAD-S 1.6, of which only 4 hot melts are used here, 6 runs (96 to 104 atoms): 769 to 1,441 s each on 4 vCPUs (AMD EPYC, Intel Xeon).", "r²SCAN+rVV10 dynamics in the DFT code, for one of a quench's four stages, 16 runs (96 to 104 atoms): 177 to 276 s each on one H100.", "r²SCAN+rVV10 relaxation, 4 runs (96 to 104 atoms): 372 to 896 s each on 8 vCPUs (Intel Xeon).", "r²SCAN optical spectrum and HSE06 levels in the DFT code, 4 runs (96 to 104 atoms): 204 to 365 s each on 16 vCPUs (AMD EPYC, Intel Xeon).", "r²SCAN+rVV10 elastic constants in the DFT code, with the ions' moves proposed by the learned potential PET-MAD-S 1.6, 4 runs (96 to 104 atoms): 241 to 361 s each on 16 vCPUs (AMD EPYC, Intel Xeon).", "r²SCAN response to a field in the DFT code, 4 runs (96 to 104 atoms): 19 to 24 s each on one H100.", "r²SCAN+rVV10 force constants in the DFT code, along moves proposed by the learned potential PET-MAD-S 1.6, 4 runs (96 to 104 atoms): 111 to 278 s each on 16 vCPUs (AMD EPYC, Intel Xeon)."]}